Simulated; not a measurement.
{"formula": "PuPt5", "space_group": "F-43m", "property": "altermagnetism and spin splitting", "method": {"name": "r²SCAN", "program": "dft", "known_error": "Its classing of a given order agreed with a second analysis for all 137 antiferromagnets in our tests, so it is as sure as the calculated order and structure."}, "notes": ["These values belong to the calculated collinear order, which may well not be the real one, and another order would have others.", "The values leave out spin–orbit coupling.", "The remaining notes are on the crystal's structure and ground state.", "A real form can lie above another if it is made at high pressure or temperature. DFT can also misrank two forms, as r²SCAN puts rutile above anatase, and hcp Co above bcc.", "A partly filled 5f shell has several states in r²SCAN, and a calculation can end in one that is up to 0.1 eV per atom above the lowest, with another gap and another ranking of the magnetic orders. In our tests, r²SCAN's volumes for metals with moments on plutonium ran from 6% too small to 10% too large.", "The moments on plutonium are the spins alone, without the orbital moment, which opposes the spin and is usually as large or larger. The real moments on plutonium, and their order, may be quite different, and in many such metals they vanish. With five 5f electrons plutonium's real moment is about 1 μB at most, and with six it is zero, so a larger spin here doesn't mean a larger real moment.", "DFT can miss strong correlation in the 5f bands of plutonium, so the real states at the Fermi level may be quite different.", "r²SCAN can give a metal moments that are too large, or that the real one lacks, and can choose the wrong order."], "caution": "The crystal's structure or ground state is in some doubt; see the notes after the results.", "values": {"is_altermagnet": false, "largest_spin_moment_within_a_sphere_μB": 4.46}, "structure": {"cell": {"a": 7.49}, "sites": [["Pu", "4a", 0, 0, 0], ["Pt", "4c", 0.25, 0.25, 0.25], ["Pt", "16e", 0.6245, 0.6245, 0.6245]], "relaxed_in": "r²SCAN", "starting_structure": "a calculated one from the Materials Project"}, "ground_state": {"method": "r²SCAN", "program": "dft", "energy_above_hull_meV_per_atom": 88, "magnetic_order": "antiferromagnetic"}, "notes_on_the_results": {"notes": ["In the calculated order, spins are opposed in 2/3 of the Pu–Pu pairs at 5.30 Å and in none at 7.49 Å. The real crystal's pattern can be another.", "It isn't an altermagnet, since a translation takes one spin's atoms to the other's, which makes the two spins' bands the same at every k-point. None of the orders that were searched is one.", "The remaining notes are on the crystal's structure and ground state.", "The crystal lies 88 meV per atom above another structure of this formula, in space group P6/mmm.", "In its magnetic order, a distortion strains the crystal by up to 0.3%, which is averaged out in the structure that is given."]}}